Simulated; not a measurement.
{"formula": "Li2Fe3(P2O7)2", "space_group": "P2_1/c", "property": "altermagnetism and spin splitting", "method": {"name": "r²SCAN+U (U = 2.5 eV on Fe)", "program": "dft", "known_error": "Its classing of a given order agreed with a second analysis for all 137 antiferromagnets in our tests, and r²SCAN overstated the largest splitting by 40% in the one metal that we set against photoemission (Yang et al., arXiv:2405.12575)."}, "notes": ["These values belong to the calculated collinear order, which may well not be the real one, and another order would have others.", "In the calculated order, spins are parallel out to 3.35 Å, and opposed in all of the Fe1–Fe2 pairs at 4.76 Å and in none of the Fe2–Fe2 pairs at 4.99 Å. An element's sites are numbered as they come in the structure. The real crystal's pattern can be another.", "The remaining notes are on the crystal's structure and ground state.", "In our tests on oxides, the gap in r²SCAN with a U missed measured ones by 0.5 eV on average, and was about as often too wide as too narrow.", "r²SCAN+U can choose the wrong magnetic order, or give one to a crystal that really has none."], "caution": "Some of these results are doubtful; see the notes after them.", "values": {"is_altermagnet": true, "largest_spin_moment_within_a_sphere_μB": 3.47, "wave_type": "d", "mean_splitting_in_the_top_1_eV_of_filled_states_eV": 0.003, "mean_splitting_in_the_bottom_1_eV_of_empty_states_eV": 0.005, "largest_splitting_in_those_filled_states_eV": 0.01, "is_clearly_below_other_sorts_of_order": false, "best_other_order_less_best_altermagnet_meV_per_magnetic_atom": 0.4}, "structure": {"cell": {"a": 7.319, "b": 7.884, "c": 9.459, "beta": 109.38}, "sites": [["Li", "4e", 0.2984, 0.089, 0.8721], ["Fe", "2a", 0, 0, 0], ["Fe", "4e", 0.1959, 0.1206, 0.5227], ["P", "4e", 0.115, 0.7081, 0.8035], ["P", "4e", 0.4048, 0.0424, 0.2763], ["O", "4e", 0.0177, 0.211, 0.8607], ["O", "4e", 0.0386, 0.5823, 0.8925], ["O", "4e", 0.1499, 0.6204, 0.3783], ["O", "4e", 0.2896, 0.104, 0.1179], ["O", "4e", 0.3175, 0.6404, 0.7997], ["O", "4e", 0.3842, 0.1621, 0.3952], ["O", "4e", 0.3875, 0.494, 0.2067]], "relaxed_in": "r²SCAN+U (U = 2.5 eV on Fe)", "starting_structure": "a calculated one from the Materials Project"}, "ground_state": {"method": "r²SCAN+U", "program": "dft", "energy_above_hull_meV_per_atom": 0, "magnetic_order": "antiferromagnetic"}, "notes_on_the_results": {"notes": ["It is an altermagnet, of d-wave type. No translation or inversion takes one spin's atoms to the other's, but a twofold screw rotation does. So the two spins' bands are split, with a sign that changes across two surfaces through Γ. Of the orders that were searched, the best that isn't an altermagnet lies within 0.5 meV per Fe of it, which is too close to rank. That compares the best order of each sort on the structure and k-points of the search's rougher runs, and so leaves out what each gains by relaxing. An order that alternates from cell to cell is no altermagnet. For each of the 7 distinct ways to double the cell, the one that is most like this order was also run, with no atom moved from this order's own relaxed structure. The lowest of those, which alternates across the (100) planes, lies within 0.5 meV per Fe of it, which is too close to rank. The energy that is given for the best other order counts the lowest of the doubled cells too.", "The splittings leave out spin–orbit coupling, and are between each band and the same band of the other spin at its k-point. A mean splitting is over a mesh of 251 k-points that is skewed to keep off the planes where symmetry allows no splitting. The largest splitting found in the top 1 eV of the filled states is 0.010 eV, between −0.13 and −0.12 eV from the valence top, at a point near k = (0.27, 0.15, −0.2). Bands are paired in order of energy, which understates a splitting where they cross. Here k is in the reciprocal axes of the conventional cell.", "The remaining notes are on the crystal's structure and ground state.", "Learned potentials relaxed some other structures of this formula and put them higher, and DFT didn't calculate them, so one may still be lower."]}, "run_times": {"this_property": ["r²SCAN+U single point with band energies (46 atoms, 80 k-points, bands at 125 k-points, spin-polarised): 2.1 min on 16 vCPUs (AMD EPYC).", "r²SCAN+U single point, 8 runs (spin-polarised): from 48 s (46 atoms, 48 k-points) to 2.3 min (92 atoms, 24 k-points) on 16 vCPUs (AMD EPYC), summing to 12 min.", "Together these used 3.9 vCPU-hours."]}}